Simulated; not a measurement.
{"material": "amorphous Si₀.₉Al₀.₁O₀.₄₃N₁.₀₁ on 4H-SiC", "family": "amorphous insulators on GaN and silicon carbide", "design": {"channel": "4H-SiC", "host": "Si", "guest": "Al", "share": 0.1, "nitrogen": 0.7}, "what": "one periodic stack of amorphous Si₀.₉Al₀.₁O₀.₄₃N₁.₀₁ and 4H-SiC(0001), with two interfaces", "formula": "Al5C120H24N57O24Si165", "method": "Quenched from the melt with the learned potential PET-MAD, and partly relaxed in r²SCAN with the channel's inner planes held. The barriers use this stack's line-up, HSE06 edges for the channel, and dielectric-dependent PBE0 edges for the vibrating glass. The channel is two mirrored halves, whose backs are capped with hydrogen and face each other across a gap.", "check_against_measurements": {"summary": "Barriers for holes were compared with 18 photoemission values from three groups, mostly of simple oxides on GaN. A change of insulator within one group's values was 0.63 eV off, against 1.03 eV for predicting no change, but among the metal oxides alone it was hardly better than predicting no change. Barriers for electrons failed the same check (1.6 eV off, no better than no change), and oxynitrides, the interface's own dipole and the other properties are unchecked.", "properties": {"barrier for holes": {"bar": "missed, with an error in a change of 0.63 eV, where 0.5 was allowed and predicting no change gives 1.03", "least_change_taken_as_resolved": "0.65 eV"}}, "failed": {"barrier for electrons": "an error in a change of 1.63 eV, against a bar of 0.50 and 1.60 for predicting no change"}}, "known_limit": "Against 12 measured cases on GaN and SiC, ten of this method's conduction edges were within about 0.8 eV, as often high as low. MgO's was about 3 eV too low, and that of an oxide of Al and Ti 1.5 eV too high. So a change in the barrier for electrons between insulators was no better than predicting none.", "caveats": ["By our own rule, a cell is partly crystallised if its cations' strongest Bragg peak is over half a perfect crystal's. Glassy ones have 0.15 to 0.4 of it, and some lie between.", "The hybrid's gaps of these glasses can miss those of real films by about 2 eV either way. Silica's is 9.9 eV against a measured 8.9 (Afanas'ev and Stesmans, 2000), and MgO's barriers on GaN are 2.3 eV for holes and 0.1 for electrons, against a measured 1.2 and 2.8 (Supardan and colleagues, 2019)."], "quench_ps": 13.8, "partly_crystallised": false, "strongest_bragg_peak_of_the_cations": 0.194, "barriers_ev": {"electrons": 1.309, "holes": 1.082}, "r2scan_gap_at_one_k_point_ev": 2.442, "largest_force_left_ev_angstrom": 0.095, "structure_from_learned_potential": {"lattice_angstrom": [[9.228, 5.328, 0.0], [-9.228, 5.328, 0.0], [0.0, 0.0, 45.047]], "sites_fractional": [["Si", 0.0067, 0.5037, 0.6105], ["Si", 0.1732, 0.8298, 0.6095], ["Si", 0.0013, 0.0075, 0.6076], ["Si", 0.1689, 0.3318, 0.6074], ["Si", 0.3328, 0.6631, 0.6084], ["Si", 0.3307, 0.1675, 0.6072], ["Si", 0.5033, 0.5061, 0.6088], ["Si", 0.6653, 0.8444, 0.6077], ["Si", 0.5046, 0.0124, 0.607], ["Si", 0.6724, 0.3486, 0.6078], ["Si", 0.8357, 0.6769, 0.6084], ["Si", 0.8358, 0.1827, 0.6102], ["C", 0.1683, 0.6654, 0.594], ["C", 0.3327, 0.0008, 0.5942], ["C", 0.1671, 0.1675, 0.5931], ["C", 0.3358, 0.4998, 0.5944], ["C", 0.4971, 0.8384, 0.5951], ["C", 0.5006, 0.3378, 0.5942], ["C", 0.6677, 0.6744, 0.5941], ["C", 0.8346, 0.0109, 0.5946], ["C", 0.6717, 0.1788, 0.594], ["C", 0.8408, 0.5101, 0.5957], ["C", 0.0059, 0.8393, 0.596], ["C", 0.0043, 0.3386, 0.5949], ["Si", 0.1665, 0.6659, 0.5525], ["Si", 0.3326, 0.9994, 0.5524], ["Si", 0.1665, 0.1664, 0.5517], ["Si", 0.3339, 0.4998, 0.5524], ["Si", 0.4992, 0.834, 0.5527], ["Si", 0.5001, 0.3342, 0.5524], ["Si", 0.6667, 0.6678, 0.5525], ["Si", 0.8336, 0.0025, 0.5526], ["Si", 0.668, 0.169, 0.5523], ["Si", 0.8349, 0.5018, 0.5529], ["Si", 0.0012, 0.8341, 0.553], ["Si", 0.0004, 0.3342, 0.5527], ["C", 0.1667, 0.5, 0.5386], ["C", 0.3333, 0.8333, 0.5386], ["C", 0.1667, 1.0, 0.5386], ["C", 0.3333, 0.3333, 0.5386], ["C", 0.5, 0.6667, 0.5386], ["C", 0.5, 0.1667, 0.5386], ["C", 0.6667, 0.5, 0.5386], ["C", 0.8333, 0.8333, 0.5386], ["C", 0.6667, 1.0, 0.5386], ["C", 0.8333, 0.3333, 0.5386], ["C", 0.0, 0.6667, 0.5386], ["C", 0.0, 0.1667, 0.5386], ["Si", 0.1667, 0.5, 0.4966], ["Si", 0.3333, 0.8333, 0.4966], ["Si", 0.1667, 1.0, 0.4966], ["Si", 0.3333, 0.3333, 0.4966], ["Si", 0.5, 0.6667, 0.4966], ["Si", 0.5, 0.1667, 0.4966], ["Si", 0.6667, 0.5, 0.4966], ["Si", 0.8333, 0.8333, 0.4966], ["Si", 0.6667, 1.0, 0.4966], ["Si", 0.8333, 0.3333, 0.4966], ["Si", 0.0, 0.6667, 0.4966], ["Si", 0.0, 0.1667, 0.4966], ["C", 0.1667, 0.6667, 0.4826], ["C", 0.3333, 0.0, 0.4826], ["C", 0.1667, 0.1667, 0.4826], ["C", 0.3333, 0.5, 0.4826], ["C", 0.5, 0.8333, 0.4826], ["C", 0.5, 0.3333, 0.4826], ["C", 0.6667, 0.6667, 0.4826], ["C", 0.8333, 0.0, 0.4826], ["C", 0.6667, 0.1667, 0.4826], ["C", 0.8333, 0.5, 0.4826], ["C", 0.0, 0.8333, 0.4826], ["C", 0.0, 0.3333, 0.4826], ["Si", 0.1667, 0.6667, 0.4406], ["Si", 0.3333, 0.0, 0.4406], ["Si", 0.1667, 0.1667, 0.4406], ["Si", 0.3333, 0.5, 0.4406], ["Si", 0.5, 0.8333, 0.4406], ["Si", 0.5, 0.3333, 0.4406], ["Si", 0.6667, 0.6667, 0.4406], ["Si", 0.8333, 0.0, 0.4406], ["Si", 0.6667, 0.1667, 0.4406], ["Si", 0.8333, 0.5, 0.4406], ["Si", 0.0, 0.8333, 0.4406], ["Si", 0.0, 0.3333, 0.4406], ["C", 1.0, 0.5, 0.4268], ["C", 0.1667, 0.8333, 0.4268], ["C", 0.0, 0.0, 0.4268], ["C", 0.1667, 0.3333, 0.4268], ["C", 0.3333, 0.6667, 0.4268], ["C", 0.3333, 0.1667, 0.4268], ["C", 0.5, 0.5, 0.4268], ["C", 0.6667, 0.8333, 0.4268], ["C", 0.5, 1.0, 0.4268], ["C", 0.6667, 0.3333, 0.4268], ["C", 0.8333, 0.6667, 0.4268], ["C", 0.8333, 0.1667, 0.4268], ["Si", 1.0, 0.5, 0.3848], ["Si", 0.1667, 0.8333, 0.3848], ["Si", 0.0, 0.0, 0.3848], ["Si", 0.1667, 0.3333, 0.3848], ["Si", 0.3333, 0.6667, 0.3848], ["Si", 0.3333, 0.1667, 0.3848], ["Si", 0.5, 0.5, 0.3848], ["Si", 0.6667, 0.8333, 0.3848], ["Si", 0.5, 1.0, 0.3848], ["Si", 0.6667, 0.3333, 0.3848], ["Si", 0.8333, 0.6667, 0.3848], ["Si", 0.8333, 0.1667, 0.3848], ["C", 0.1667, 0.6667, 0.3708], ["C", 0.3333, 0.0, 0.3708], ["C", 0.1667, 0.1667, 0.3708], ["C", 0.3333, 0.5, 0.3708], ["C", 0.5, 0.8333, 0.3708], ["C", 0.5, 0.3333, 0.3708], ["C", 0.6667, 0.6667, 0.3708], ["C", 0.8333, 0.0, 0.3708], ["C", 0.6667, 0.1667, 0.3708], ["C", 0.8333, 0.5, 0.3708], ["C", 0.0, 0.8333, 0.3708], ["C", 0.0, 0.3333, 0.3708], ["H", 0.1667, 0.6667, 0.347], ["H", 0.3333, 0.0, 0.347], ["H", 0.1667, 0.1667, 0.347], ["H", 0.3333, 0.5, 0.347], ["H", 0.5, 0.8333, 0.347], ["H", 0.5, 0.3333, 0.347], ["H", 0.6667, 0.6667, 0.347], ["H", 0.8333, 0.0, 0.347], ["H", 0.6667, 0.1667, 0.347], ["H", 0.8333, 0.5, 0.347], ["H", 0.0, 0.8333, 0.347], ["H", 0.0, 0.3333, 0.347], ["Si", 0.9872, 0.4881, 0.999], ["Si", 0.1654, 0.8361, 0.998], ["Si", 0.0022, 0.0011, 0.9992], ["Si", 0.1688, 0.3349, 0.0027], ["Si", 0.3318, 0.6685, 0.9981], ["Si", 0.333, 0.1698, 0.0019], ["Si", 0.4983, 0.4992, 0.0003], ["Si", 0.6573, 0.821, 0.9985], ["Si", 0.5015, 0.0036, 0.9958], ["Si", 0.6673, 0.3397, 0.9996], ["Si", 0.8377, 0.6675, 0.0006], ["Si", 0.8405, 0.1648, 0.0004], ["C", 0.1613, 0.6632, 0.0109], ["C", 0.3365, 0.0016, 0.0127], ["C", 0.1659, 0.1665, 0.0154], ["C", 0.3351, 0.5049, 0.0139], ["C", 0.4981, 0.8361, 0.0121], ["C", 0.499, 0.3338, 0.0148], ["C", 0.6661, 0.6631, 0.0138], ["C", 0.8287, 0.992, 0.0125], ["C", 0.6692, 0.1684, 0.011], ["C", 0.8315, 0.4998, 0.0155], ["C", 0.0015, 0.8361, 0.0142], ["C", 0.0013, 0.3328, 0.0151], ["Si", 0.1654, 0.666, 0.0546], ["Si", 0.3343, 0.9999, 0.0553], ["Si", 0.1662, 0.1659, 0.0566], ["Si", 0.334, 0.5016, 0.056], ["Si", 0.4996, 0.8346, 0.055], ["Si", 0.5002, 0.3338, 0.0563], ["Si", 0.6667, 0.6661, 0.0558], ["Si", 0.8321, 0.9977, 0.0552], ["Si", 0.6666, 0.1666, 0.0548], ["Si", 0.8331, 0.4999, 0.0563], ["Si", 0.0005, 0.834, 0.0557], ["Si", 0.0, 0.3336, 0.0564], ["C", 0.1667, 0.5, 0.0697], ["C", 0.3333, 0.8333, 0.0697], ["C", 0.1667, 1.0, 0.0697], ["C", 0.3333, 0.3333, 0.0697], ["C", 0.5, 0.6667, 0.0697], ["C", 0.5, 0.1667, 0.0697], ["C", 0.6667, 0.5, 0.0697], ["C", 0.8333, 0.8333, 0.0697], ["C", 0.6667, 1.0, 0.0697], ["C", 0.8333, 0.3333, 0.0697], ["C", 0.0, 0.6667, 0.0697], ["C", 0.0, 0.1667, 0.0697], ["Si", 0.1667, 0.5, 0.1118], ["Si", 0.3333, 0.8333, 0.1118], ["Si", 0.1667, 1.0, 0.1118], ["Si", 0.3333, 0.3333, 0.1118], ["Si", 0.5, 0.6667, 0.1118], ["Si", 0.5, 0.1667, 0.1118], ["Si", 0.6667, 0.5, 0.1118], ["Si", 0.8333, 0.8333, 0.1118], ["Si", 0.6667, 1.0, 0.1118], ["Si", 0.8333, 0.3333, 0.1118], ["Si", 0.0, 0.6667, 0.1118], ["Si", 0.0, 0.1667, 0.1118], ["C", 0.1667, 0.6667, 0.1258], ["C", 0.3333, 0.0, 0.1258], ["C", 0.1667, 0.1667, 0.1258], ["C", 0.3333, 0.5, 0.1258], ["C", 0.5, 0.8333, 0.1258], ["C", 0.5, 0.3333, 0.1258], ["C", 0.6667, 0.6667, 0.1258], ["C", 0.8333, 0.0, 0.1258], ["C", 0.6667, 0.1667, 0.1258], ["C", 0.8333, 0.5, 0.1258], ["C", 0.0, 0.8333, 0.1258], ["C", 0.0, 0.3333, 0.1258], ["Si", 0.1667, 0.6667, 0.1677], ["Si", 0.3333, 0.0, 0.1677], ["Si", 0.1667, 0.1667, 0.1677], ["Si", 0.3333, 0.5, 0.1677], ["Si", 0.5, 0.8333, 0.1677], ["Si", 0.5, 0.3333, 0.1677], ["Si", 0.6667, 0.6667, 0.1677], ["Si", 0.8333, 0.0, 0.1677], ["Si", 0.6667, 0.1667, 0.1677], ["Si", 0.8333, 0.5, 0.1677], ["Si", 0.0, 0.8333, 0.1677], ["Si", 0.0, 0.3333, 0.1677], ["C", 1.0, 0.5, 0.1815], ["C", 0.1667, 0.8333, 0.1815], ["C", 0.0, 0.0, 0.1815], ["C", 0.1667, 0.3333, 0.1815], ["C", 0.3333, 0.6667, 0.1815], ["C", 0.3333, 0.1667, 0.1815], ["C", 0.5, 0.5, 0.1815], ["C", 0.6667, 0.8333, 0.1815], ["C", 0.5, 1.0, 0.1815], ["C", 0.6667, 0.3333, 0.1815], ["C", 0.8333, 0.6667, 0.1815], ["C", 0.8333, 0.1667, 0.1815], ["Si", 1.0, 0.5, 0.2236], ["Si", 0.1667, 0.8333, 0.2236], ["Si", 0.0, 0.0, 0.2236], ["Si", 0.1667, 0.3333, 0.2236], ["Si", 0.3333, 0.6667, 0.2236], ["Si", 0.3333, 0.1667, 0.2236], ["Si", 0.5, 0.5, 0.2236], ["Si", 0.6667, 0.8333, 0.2236], ["Si", 0.5, 1.0, 0.2236], ["Si", 0.6667, 0.3333, 0.2236], ["Si", 0.8333, 0.6667, 0.2236], ["Si", 0.8333, 0.1667, 0.2236], ["C", 0.1667, 0.6667, 0.2376], ["C", 0.3333, 0.0, 0.2376], ["C", 0.1667, 0.1667, 0.2376], ["C", 0.3333, 0.5, 0.2376], ["C", 0.5, 0.8333, 0.2376], ["C", 0.5, 0.3333, 0.2376], ["C", 0.6667, 0.6667, 0.2376], ["C", 0.8333, 0.0, 0.2376], ["C", 0.6667, 0.1667, 0.2376], ["C", 0.8333, 0.5, 0.2376], ["C", 0.0, 0.8333, 0.2376], ["C", 0.0, 0.3333, 0.2376], ["H", 0.1667, 0.6667, 0.2613], ["H", 0.3333, 0.0, 0.2613], ["H", 0.1667, 0.1667, 0.2613], ["H", 0.3333, 0.5, 0.2613], ["H", 0.5, 0.8333, 0.2613], ["H", 0.5, 0.3333, 0.2613], ["H", 0.6667, 0.6667, 0.2613], ["H", 0.8333, 0.0, 0.2613], ["H", 0.6667, 0.1667, 0.2613], ["H", 0.8333, 0.5, 0.2613], ["H", 0.0, 0.8333, 0.2613], ["H", 0.0, 0.3333, 0.2613], ["Si", 0.4141, 0.9254, 0.8635], ["O", 0.1841, 0.9315, 0.6905], ["Si", 0.0638, 0.572, 0.7954], ["O", 0.6179, 0.7736, 0.9633], ["Si", 0.7697, 0.7335, 0.7165], ["N", 0.336, 0.1846, 0.9615], ["N", 0.3667, 0.5668, 0.9089], ["N", 0.1579, 0.1417, 0.6974], ["N", 0.5696, 0.6352, 0.7968], ["N", 0.0084, 0.2594, 0.6899], ["N", 0.7026, 0.5534, 0.7006], ["Si", 0.9405, 0.4544, 0.8894], ["O", 0.633, 0.0207, 0.6945], ["Si", 0.0936, 0.9586, 0.7162], ["N", 0.1355, 0.3365, 0.8665], ["O", 0.6582, 0.5221, 0.8369], ["O", 0.4098, 0.2039, 0.8558], ["Si", 0.6127, 0.2854, 0.7667], ["Si", 0.187, 0.4049, 0.9038], ["O", 0.3781, 0.7614, 0.8656], ["N", 0.8601, 0.5348, 0.9101], ["Si", 0.5587, 0.7508, 0.7704], ["N", 0.2591, 0.2852, 0.8176], ["N", 0.0199, 0.386, 0.9133], ["Si", 0.3205, 0.0101, 0.947], ["N", 0.6609, 0.2495, 0.7317], ["Al", 0.4678, 0.196, 0.8911], ["N", 0.5375, 0.0558, 0.8859], ["N", 0.3118, 0.4587, 0.6995], ["O", 0.3923, 0.5426, 0.8464], ["N", 0.6807, 0.8665, 0.6452], ["N", 0.3425, 0.1656, 0.6451], ["N", 0.222, 0.0362, 0.8101], ["N", 0.0244, 0.5067, 0.6498], ["N", 0.1217, 0.0618, 0.866], ["N", 0.9281, 0.4388, 0.9629], ["N", 0.7522, 0.1156, 0.8335], ["O", 0.8416, 0.2261, 0.6464], ["N", 0.1484, 0.4587, 0.8027], ["Si", 0.0636, 0.1692, 0.6668], ["O", 0.0928, 0.5816, 0.8735], ["N", 0.2057, 0.6539, 0.7029], ["O", 0.5113, 0.3472, 0.9128], ["Si", 0.4487, 0.6695, 0.8778], ["Si", 0.7371, 0.8641, 0.8926], ["N", 0.6617, 0.2173, 0.7963], ["N", 0.7837, 0.8645, 0.6932], ["N", 0.4299, 0.2057, 0.7665], ["N", 0.3957, 0.6827, 0.7515], ["Si", 0.4995, 0.3495, 0.9481], ["O", 0.3137, 0.9021, 0.7793], ["O", 0.8761, 0.1669, 0.9652], ["O", 0.3445, 0.6708, 0.9612], ["Si", 0.055, 0.539, 0.7261], ["N", 0.0896, 0.636, 0.7588], ["N", 0.0254, 0.016, 0.9608], ["N", 0.1519, 0.7211, 0.8176], ["O", 0.4489, 0.9653, 0.8267], ["Si", 0.5158, 0.1975, 0.6554], ["O", 0.8445, 0.6909, 0.798], ["Si", 0.2223, 0.4031, 0.8336], ["Si", 0.8797, 0.6894, 0.8936], ["N", 0.7981, 0.7675, 0.9097], ["Si", 0.7425, 0.4336, 0.7218], ["Si", 0.262, 0.906, 0.814], ["Al", 0.2886, 0.777, 0.7495], ["Al", 0.2657, 0.1941, 0.7831], ["O", 0.9472, 0.8076, 0.7222], ["N", 0.4818, 0.0087, 0.9552], ["N", 0.657, 0.3701, 0.9619], ["Si", 0.2881, 0.1008, 0.6803], ["Si", 0.9339, 0.3556, 0.6731], ["N", 0.9875, 0.0088, 0.6465], ["Si", 0.4067, 0.564, 0.6682], ["Si", 0.5733, 0.6164, 0.8345], ["N", 0.5137, 0.5175, 0.6481], ["N", 0.7035, 0.4723, 0.7587], ["N", 0.6617, 0.3658, 0.6471], ["Si", 0.5883, 0.0242, 0.9231], ["N", 0.4643, 0.1626, 0.6908], ["N", 0.0988, 0.4155, 0.738], ["N", 0.4092, 0.9595, 0.7312], ["Si", 0.1601, 0.1803, 0.9493], ["Si", 0.1841, 0.6575, 0.6632], ["N", 0.8615, 0.6685, 0.9633], ["N", 0.6903, 0.7317, 0.7494], ["Si", 0.2556, 0.1503, 0.8392], ["Al", 0.7574, 0.1485, 0.8765], ["Si", 0.3463, 0.0354, 0.7551], ["O", 0.4815, 0.4814, 0.9631], ["N", 0.3081, 0.0505, 0.9114], ["Si", 0.6329, 0.8774, 0.6817], ["O", 0.5976, 0.9104, 0.7855], ["N", 0.8189, 0.6894, 0.6468], ["Si", 0.4798, 0.7046, 0.9389], ["O", 0.1902, 0.798, 0.6452], ["N", 0.9011, 0.4544, 0.7043], ["Si", 0.1008, 0.7099, 0.8535], ["N", 0.3173, 0.6315, 0.6462], ["O", 0.1801, 0.003, 0.7474], ["N", 0.6209, 0.7416, 0.8631], ["N", 0.1726, 0.8645, 0.9606], ["Si", 0.7932, 0.2952, 0.8265], ["N", 0.4929, 0.7157, 0.6916], ["N", 0.2361, 0.8883, 0.8607], ["N", 0.8593, 0.0448, 0.8849], ["Si", 0.1651, 0.3944, 0.7695], ["Si", 0.3544, 0.6238, 0.7156], ["Si", 0.1756, 0.9651, 0.8871], ["Si", 0.1579, 0.3119, 0.7166], ["Si", 0.548, 0.0917, 0.7126], ["N", 0.8182, 0.3387, 0.864], ["Si", 0.8257, 0.5085, 0.9482], ["O", 0.1659, 0.2996, 0.6432], ["N", 0.1542, 0.2323, 0.9143], ["Si", 0.8936, 0.288, 0.9409], ["Si", 0.6752, 0.5294, 0.6625], ["Si", 0.7047, 0.621, 0.7755], ["Si", 0.6198, 0.0439, 0.808], ["Al", 0.991, 0.8395, 0.9449], ["O", 0.0509, 0.8236, 0.9056], ["N", 0.7438, 0.1843, 0.9198], ["O", 0.1745, 0.3231, 0.9666], ["N", 0.8937, 0.4767, 0.8122], ["Si", 0.8295, 0.8537, 0.6575], ["N", 0.9291, 0.6884, 0.8566], ["O", 0.5239, 0.0571, 0.6424], ["N", 0.2016, 0.2732, 0.7547], ["Si", 0.0452, 0.152, 0.8825], ["N", 0.5776, 0.8517, 0.9133], ["Si", 0.8303, 0.5897, 0.8267]]}, "structure_after_r2scan": {"lattice_angstrom": [[9.228, 5.328, 0.0], [-9.228, 5.328, 0.0], [0.0, 0.0, 45.047]], "sites_fractional": [["Si", 0.0053, 0.5006, 0.6108], ["Si", 0.1724, 0.8266, 0.6096], ["Si", 0.9998, 0.004, 0.6076], ["Si", 0.1673, 0.3285, 0.6075], ["Si", 0.3319, 0.6604, 0.6087], ["Si", 0.3291, 0.1642, 0.6073], ["Si", 0.5017, 0.5028, 0.6088], ["Si", 0.6642, 0.8413, 0.6079], ["Si", 0.5033, 0.0091, 0.607], ["Si", 0.6705, 0.3442, 0.608], ["Si", 0.8341, 0.6733, 0.6085], ["Si", 0.8345, 0.1793, 0.6101], ["C", 0.1673, 0.6627, 0.5941], ["C", 0.3316, 0.9981, 0.5942], ["C", 0.1657, 0.1648, 0.5931], ["C", 0.3343, 0.497, 0.5945], ["C", 0.4962, 0.8357, 0.5952], ["C", 0.4993, 0.3348, 0.5943], ["C", 0.6666, 0.6714, 0.5941], ["C", 0.8335, 0.0077, 0.5947], ["C", 0.6706, 0.1755, 0.594], ["C", 0.8392, 0.5067, 0.5959], ["C", 0.005, 0.8362, 0.5961], ["C", 0.0033, 0.336, 0.595], ["Si", 0.1664, 0.6653, 0.5526], ["Si", 0.3324, 0.9988, 0.5524], ["Si", 0.1663, 0.1659, 0.5518], ["Si", 0.3336, 0.4992, 0.5525], ["Si", 0.4989, 0.8335, 0.5527], ["Si", 0.4997, 0.3336, 0.5525], ["Si", 0.6663, 0.6673, 0.5525], ["Si", 0.8334, 0.0022, 0.5527], ["Si", 0.6679, 0.1685, 0.5523], ["Si", 0.8347, 0.5011, 0.553], ["Si", 0.0012, 0.8337, 0.5531], ["Si", 0.0004, 0.3338, 0.5528], ["C", 0.1667, 0.5, 0.5386], ["C", 0.3333, 0.8333, 0.5386], ["C", 0.1667, 1.0, 0.5386], ["C", 0.3333, 0.3333, 0.5386], ["C", 0.5, 0.6667, 0.5386], ["C", 0.5, 0.1667, 0.5386], ["C", 0.6667, 0.5, 0.5386], ["C", 0.8333, 0.8333, 0.5386], ["C", 0.6667, 1.0, 0.5386], ["C", 0.8333, 0.3333, 0.5386], ["C", 0.0, 0.6667, 0.5386], ["C", 0.0, 0.1667, 0.5386], ["Si", 0.1667, 0.5, 0.4966], ["Si", 0.3333, 0.8333, 0.4966], ["Si", 0.1667, 1.0, 0.4966], ["Si", 0.3333, 0.3333, 0.4966], ["Si", 0.5, 0.6667, 0.4966], ["Si", 0.5, 0.1667, 0.4966], ["Si", 0.6667, 0.5, 0.4966], ["Si", 0.8333, 0.8333, 0.4966], ["Si", 0.6667, 1.0, 0.4966], ["Si", 0.8333, 0.3333, 0.4966], ["Si", 0.0, 0.6667, 0.4966], ["Si", 0.0, 0.1667, 0.4966], ["C", 0.1667, 0.6667, 0.4826], ["C", 0.3333, 0.0, 0.4826], ["C", 0.1667, 0.1667, 0.4826], ["C", 0.3333, 0.5, 0.4826], ["C", 0.5, 0.8333, 0.4826], ["C", 0.5, 0.3333, 0.4826], ["C", 0.6667, 0.6667, 0.4826], ["C", 0.8333, 0.0, 0.4826], ["C", 0.6667, 0.1667, 0.4826], ["C", 0.8333, 0.5, 0.4826], ["C", 0.0, 0.8333, 0.4826], ["C", 0.0, 0.3333, 0.4826], ["Si", 0.1667, 0.6667, 0.4406], ["Si", 0.3333, 0.0, 0.4406], ["Si", 0.1667, 0.1667, 0.4406], ["Si", 0.3333, 0.5, 0.4406], ["Si", 0.5, 0.8333, 0.4406], ["Si", 0.5, 0.3333, 0.4406], ["Si", 0.6667, 0.6667, 0.4406], ["Si", 0.8333, 0.0, 0.4406], ["Si", 0.6667, 0.1667, 0.4406], ["Si", 0.8333, 0.5, 0.4406], ["Si", 0.0, 0.8333, 0.4406], ["Si", 0.0, 0.3333, 0.4406], ["C", 1.0, 0.5, 0.4268], ["C", 0.1667, 0.8333, 0.4268], ["C", 0.0, 0.0, 0.4268], ["C", 0.1667, 0.3333, 0.4268], ["C", 0.3333, 0.6667, 0.4268], ["C", 0.3333, 0.1667, 0.4268], ["C", 0.5, 0.5, 0.4268], ["C", 0.6667, 0.8333, 0.4268], ["C", 0.5, 1.0, 0.4268], ["C", 0.6667, 0.3333, 0.4268], ["C", 0.8333, 0.6667, 0.4268], ["C", 0.8333, 0.1667, 0.4268], ["Si", 1.0, 0.5, 0.3848], ["Si", 0.1667, 0.8333, 0.3848], ["Si", 0.0, 0.0, 0.3848], ["Si", 0.1667, 0.3333, 0.3848], ["Si", 0.3333, 0.6667, 0.3848], ["Si", 0.3333, 0.1667, 0.3848], ["Si", 0.5, 0.5, 0.3848], ["Si", 0.6667, 0.8333, 0.3848], ["Si", 0.5, 1.0, 0.3848], ["Si", 0.6667, 0.3333, 0.3848], ["Si", 0.8333, 0.6667, 0.3848], ["Si", 0.8333, 0.1667, 0.3848], ["C", 0.1667, 0.6667, 0.3708], ["C", 0.3333, 0.0, 0.3708], ["C", 0.1667, 0.1667, 0.3708], ["C", 0.3333, 0.5, 0.3708], ["C", 0.5, 0.8333, 0.3708], ["C", 0.5, 0.3333, 0.3708], ["C", 0.6667, 0.6667, 0.3708], ["C", 0.8333, 0.0, 0.3708], ["C", 0.6667, 0.1667, 0.3708], ["C", 0.8333, 0.5, 0.3708], ["C", 0.0, 0.8333, 0.3708], ["C", 0.0, 0.3333, 0.3708], ["H", 0.1667, 0.6667, 0.347], ["H", 0.3333, 0.0, 0.347], ["H", 0.1667, 0.1667, 0.347], ["H", 0.3333, 0.5, 0.347], ["H", 0.5, 0.8333, 0.347], ["H", 0.5, 0.3333, 0.347], ["H", 0.6667, 0.6667, 0.347], ["H", 0.8333, 0.0, 0.347], ["H", 0.6667, 0.1667, 0.347], ["H", 0.8333, 0.5, 0.347], ["H", 0.0, 0.8333, 0.347], ["H", 0.0, 0.3333, 0.347], ["Si", 0.9861, 0.4856, 0.9992], ["Si", 0.1648, 0.8336, 0.9983], ["Si", 0.0005, 0.9987, 0.9993], ["Si", 0.1672, 0.3323, 0.0027], ["Si", 0.3304, 0.6653, 0.9992], ["Si", 0.3316, 0.1674, 0.002], ["Si", 0.4973, 0.4973, 0.0007], ["Si", 0.6568, 0.82, 0.9991], ["Si", 0.5001, 0.0003, 0.9962], ["Si", 0.6662, 0.3374, 0.9999], ["Si", 0.8371, 0.6651, 0.0008], ["Si", 0.8393, 0.1633, 0.0007], ["C", 0.1604, 0.6612, 0.0112], ["C", 0.3356, 0.9999, 0.0129], ["C", 0.1648, 0.1644, 0.0154], ["C", 0.3337, 0.5018, 0.0142], ["C", 0.4972, 0.8338, 0.0127], ["C", 0.4976, 0.3318, 0.0148], ["C", 0.6656, 0.6615, 0.0139], ["C", 0.8277, 0.9906, 0.0128], ["C", 0.6682, 0.1663, 0.0111], ["C", 0.8307, 0.4977, 0.0157], ["C", 0.0007, 0.8341, 0.0144], ["C", 0.0006, 0.3309, 0.0153], ["Si", 0.1648, 0.6653, 0.0547], ["Si", 0.3342, 0.9997, 0.0553], ["Si", 0.166, 0.1655, 0.0566], ["Si", 0.3337, 0.5008, 0.0561], ["Si", 0.4996, 0.8343, 0.0552], ["Si", 0.4999, 0.3334, 0.0563], ["Si", 0.6666, 0.6656, 0.0558], ["Si", 0.8319, 0.9973, 0.0553], ["Si", 0.6665, 0.1662, 0.0548], ["Si", 0.8329, 0.4996, 0.0564], ["Si", 0.0002, 0.8337, 0.0557], ["Si", 0.0001, 0.3335, 0.0564], ["C", 0.1667, 0.5, 0.0697], ["C", 0.3333, 0.8333, 0.0697], ["C", 0.1667, 1.0, 0.0697], ["C", 0.3333, 0.3333, 0.0697], ["C", 0.5, 0.6667, 0.0697], ["C", 0.5, 0.1667, 0.0697], ["C", 0.6667, 0.5, 0.0697], ["C", 0.8333, 0.8333, 0.0697], ["C", 0.6667, 1.0, 0.0697], ["C", 0.8333, 0.3333, 0.0697], ["C", 0.0, 0.6667, 0.0697], ["C", 0.0, 0.1667, 0.0697], ["Si", 0.1667, 0.5, 0.1118], ["Si", 0.3333, 0.8333, 0.1118], ["Si", 0.1667, 1.0, 0.1118], ["Si", 0.3333, 0.3333, 0.1118], ["Si", 0.5, 0.6667, 0.1118], ["Si", 0.5, 0.1667, 0.1118], ["Si", 0.6667, 0.5, 0.1118], ["Si", 0.8333, 0.8333, 0.1118], ["Si", 0.6667, 1.0, 0.1118], ["Si", 0.8333, 0.3333, 0.1118], ["Si", 0.0, 0.6667, 0.1118], ["Si", 0.0, 0.1667, 0.1118], ["C", 0.1667, 0.6667, 0.1258], ["C", 0.3333, 0.0, 0.1258], ["C", 0.1667, 0.1667, 0.1258], ["C", 0.3333, 0.5, 0.1258], ["C", 0.5, 0.8333, 0.1258], ["C", 0.5, 0.3333, 0.1258], ["C", 0.6667, 0.6667, 0.1258], ["C", 0.8333, 0.0, 0.1258], ["C", 0.6667, 0.1667, 0.1258], ["C", 0.8333, 0.5, 0.1258], ["C", 0.0, 0.8333, 0.1258], ["C", 0.0, 0.3333, 0.1258], ["Si", 0.1667, 0.6667, 0.1677], ["Si", 0.3333, 0.0, 0.1677], ["Si", 0.1667, 0.1667, 0.1677], ["Si", 0.3333, 0.5, 0.1677], ["Si", 0.5, 0.8333, 0.1677], ["Si", 0.5, 0.3333, 0.1677], ["Si", 0.6667, 0.6667, 0.1677], ["Si", 0.8333, 0.0, 0.1677], ["Si", 0.6667, 0.1667, 0.1677], ["Si", 0.8333, 0.5, 0.1677], ["Si", 0.0, 0.8333, 0.1677], ["Si", 0.0, 0.3333, 0.1677], ["C", 1.0, 0.5, 0.1815], ["C", 0.1667, 0.8333, 0.1815], ["C", 0.0, 0.0, 0.1815], ["C", 0.1667, 0.3333, 0.1815], ["C", 0.3333, 0.6667, 0.1815], ["C", 0.3333, 0.1667, 0.1815], ["C", 0.5, 0.5, 0.1815], ["C", 0.6667, 0.8333, 0.1815], ["C", 0.5, 1.0, 0.1815], ["C", 0.6667, 0.3333, 0.1815], ["C", 0.8333, 0.6667, 0.1815], ["C", 0.8333, 0.1667, 0.1815], ["Si", 1.0, 0.5, 0.2236], ["Si", 0.1667, 0.8333, 0.2236], ["Si", 0.0, 0.0, 0.2236], ["Si", 0.1667, 0.3333, 0.2236], ["Si", 0.3333, 0.6667, 0.2236], ["Si", 0.3333, 0.1667, 0.2236], ["Si", 0.5, 0.5, 0.2236], ["Si", 0.6667, 0.8333, 0.2236], ["Si", 0.5, 1.0, 0.2236], ["Si", 0.6667, 0.3333, 0.2236], ["Si", 0.8333, 0.6667, 0.2236], ["Si", 0.8333, 0.1667, 0.2236], ["C", 0.1667, 0.6667, 0.2376], ["C", 0.3333, 0.0, 0.2376], ["C", 0.1667, 0.1667, 0.2376], ["C", 0.3333, 0.5, 0.2376], ["C", 0.5, 0.8333, 0.2376], ["C", 0.5, 0.3333, 0.2376], ["C", 0.6667, 0.6667, 0.2376], ["C", 0.8333, 0.0, 0.2376], ["C", 0.6667, 0.1667, 0.2376], ["C", 0.8333, 0.5, 0.2376], ["C", 0.0, 0.8333, 0.2376], ["C", 0.0, 0.3333, 0.2376], ["H", 0.1667, 0.6667, 0.2613], ["H", 0.3333, 0.0, 0.2613], ["H", 0.1667, 0.1667, 0.2613], ["H", 0.3333, 0.5, 0.2613], ["H", 0.5, 0.8333, 0.2613], ["H", 0.5, 0.3333, 0.2613], ["H", 0.6667, 0.6667, 0.2613], ["H", 0.8333, 0.0, 0.2613], ["H", 0.6667, 0.1667, 0.2613], ["H", 0.8333, 0.5, 0.2613], ["H", 0.0, 0.8333, 0.2613], ["H", 0.0, 0.3333, 0.2613], ["Si", 0.4101, 0.9191, 0.863], ["O", 0.1821, 0.9246, 0.6904], ["Si", 0.0583, 0.5624, 0.7954], ["O", 0.6177, 0.7744, 0.9638], ["Si", 0.7671, 0.7263, 0.7165], ["N", 0.3353, 0.182, 0.9615], ["N", 0.3653, 0.5638, 0.9101], ["N", 0.1548, 0.134, 0.6974], ["N", 0.5716, 0.6342, 0.7971], ["N", 0.0057, 0.2527, 0.6897], ["N", 0.7002, 0.5463, 0.7007], ["Si", 0.9382, 0.4478, 0.8896], ["O", 0.629, 0.0125, 0.6946], ["Si", 0.0907, 0.9507, 0.7161], ["N", 0.1376, 0.3313, 0.8666], ["O", 0.6542, 0.5185, 0.8374], ["O", 0.4043, 0.193, 0.8553], ["Si", 0.6076, 0.2778, 0.7667], ["Si", 0.1864, 0.4006, 0.9035], ["O", 0.3771, 0.7561, 0.8658], ["N", 0.8584, 0.5289, 0.9105], ["Si", 0.5574, 0.7448, 0.7704], ["N", 0.2465, 0.2704, 0.8171], ["N", 0.0183, 0.3803, 0.9136], ["Si", 0.3187, 0.0058, 0.947], ["N", 0.6556, 0.242, 0.7318], ["Al", 0.4642, 0.1903, 0.8907], ["N", 0.5332, 0.0469, 0.8863], ["N", 0.3097, 0.4511, 0.7], ["O", 0.3881, 0.5315, 0.8437], ["N", 0.6793, 0.8617, 0.6453], ["N", 0.3398, 0.1601, 0.6452], ["N", 0.216, 0.0247, 0.81], ["N", 0.0233, 0.5025, 0.6501], ["N", 0.1187, 0.0537, 0.8663], ["N", 0.9238, 0.4321, 0.9633], ["N", 0.744, 0.1077, 0.8342], ["O", 0.8389, 0.2226, 0.6463], ["N", 0.1391, 0.4467, 0.8025], ["Si", 0.062, 0.1639, 0.6668], ["O", 0.0906, 0.5759, 0.8742], ["N", 0.203, 0.6465, 0.7032], ["O", 0.5086, 0.3411, 0.9128], ["Si", 0.4653, 0.696, 0.884], ["Si", 0.7449, 0.859, 0.8913], ["N", 0.6603, 0.211, 0.7961], ["N", 0.7808, 0.858, 0.6935], ["N", 0.4247, 0.1966, 0.7668], ["N", 0.3955, 0.6782, 0.7514], ["Si", 0.4974, 0.3461, 0.9479], ["O", 0.31, 0.8923, 0.7793], ["O", 0.8778, 0.1644, 0.9657], ["O", 0.3422, 0.6648, 0.9626], ["Si", 0.0518, 0.5313, 0.7263], ["N", 0.0857, 0.6275, 0.7589], ["N", 0.0246, 0.0121, 0.961], ["N", 0.1498, 0.7112, 0.8178], ["O", 0.4448, 0.9578, 0.8264], ["Si", 0.5127, 0.1916, 0.6556], ["O", 0.8433, 0.6851, 0.798], ["Si", 0.2233, 0.3975, 0.8332], ["Si", 0.8801, 0.6837, 0.8938], ["N", 0.8016, 0.7646, 0.9104], ["Si", 0.7386, 0.4259, 0.722], ["Si", 0.2573, 0.8957, 0.8137], ["Al", 0.2853, 0.7686, 0.7494], ["Al", 0.2561, 0.1805, 0.7827], ["O", 0.9447, 0.7998, 0.7222], ["N", 0.4793, 0.0036, 0.9555], ["N", 0.6543, 0.3684, 0.9623], ["Si", 0.285, 0.0939, 0.6801], ["Si", 0.9319, 0.3502, 0.6731], ["N", 0.9853, 0.0036, 0.6466], ["Si", 0.4031, 0.5563, 0.6684], ["Si", 0.5634, 0.6091, 0.835], ["N", 0.5116, 0.5123, 0.6481], ["N", 0.6987, 0.4647, 0.7588], ["N", 0.6584, 0.36, 0.6474], ["Si", 0.5828, 0.0167, 0.9231], ["N", 0.4602, 0.1538, 0.6909], ["N", 0.0943, 0.4067, 0.7378], ["N", 0.4068, 0.9523, 0.7315], ["Si", 0.158, 0.1763, 0.9492], ["Si", 0.1828, 0.653, 0.6635], ["N", 0.8629, 0.6648, 0.9636], ["N", 0.689, 0.7255, 0.7494], ["Si", 0.2495, 0.1402, 0.8387], ["Al", 0.7547, 0.1413, 0.8766], ["Si", 0.3427, 0.0267, 0.7553], ["O", 0.4807, 0.4809, 0.9629], ["N", 0.306, 0.0445, 0.9115], ["Si", 0.6298, 0.8698, 0.6817], ["O", 0.5968, 0.9051, 0.7853], ["N", 0.816, 0.6841, 0.647], ["Si", 0.4752, 0.6901, 0.9409], ["O", 0.19, 0.7938, 0.6452], ["N", 0.897, 0.4448, 0.7046], ["Si", 0.0973, 0.7012, 0.8535], ["N", 0.3154, 0.6269, 0.6465], ["O", 0.1763, 0.9928, 0.7474], ["N", 0.6189, 0.7373, 0.8637], ["N", 0.1716, 0.8621, 0.961], ["Si", 0.7878, 0.2885, 0.8269], ["N", 0.491, 0.7076, 0.6917], ["N", 0.2321, 0.8797, 0.8607], ["N", 0.8596, 0.0403, 0.8846], ["Si", 0.1445, 0.3712, 0.77], ["Si", 0.3531, 0.6167, 0.7159], ["Si", 0.1737, 0.9577, 0.8871], ["Si", 0.1533, 0.3034, 0.7167], ["Si", 0.5443, 0.0836, 0.7127], ["N", 0.8168, 0.3315, 0.8645], ["Si", 0.8236, 0.5041, 0.9483], ["O", 0.1642, 0.2951, 0.6434], ["N", 0.1527, 0.2277, 0.9144], ["Si", 0.8919, 0.282, 0.9409], ["Si", 0.6722, 0.5235, 0.6626], ["Si", 0.7025, 0.6156, 0.7759], ["Si", 0.6169, 0.0372, 0.8078], ["Al", 0.9906, 0.8355, 0.945], ["O", 0.0512, 0.8169, 0.9061], ["N", 0.7413, 0.1727, 0.9204], ["O", 0.1743, 0.319, 0.9667], ["N", 0.8889, 0.4701, 0.8129], ["Si", 0.8276, 0.8482, 0.6578], ["N", 0.9266, 0.682, 0.8568], ["O", 0.5216, 0.0524, 0.6424], ["N", 0.1833, 0.2527, 0.7546], ["Si", 0.0465, 0.1485, 0.8821], ["N", 0.5677, 0.8347, 0.9128], ["Si", 0.8254, 0.5841, 0.8269]]}, "definitions": "The barrier for holes is the channel's valence edge less the insulator's, and that for electrons is the insulator's conduction edge less the channel's. By our own rule, the glass's valence edge passes over one filled level for every 20 anions, which in oxides usually puts it 0.2 to 0.7 eV under the highest, and with nitrogen can put it further. Its conduction edge passes over up to as many empty levels that are spread over fewer than ten atoms.", "run_times": ["r²SCAN and HSE06 on the channel's crystal (8 atoms): 8 s on 16 vCPUs (Intel Xeon).", "melt, quench and vibrations of the glass with PET-MAD, 6 runs (127 atoms): 2,326 to 2,972 s each on 4 vCPUs (AMD EPYC).", "r²SCAN relaxation of the glass in the DFT code, 6 runs (127 atoms): 97 to 188 s each on 16 vCPUs (AMD EPYC, Intel Xeon).", "levels of the glass in the DFT code, once with HSE06 and twice with dielectric-dependent PBE0, 6 runs (127 atoms): 137 to 743 s each on 16 vCPUs (AMD EPYC, Intel Xeon).", "melt and quench of the insulator on the channel with PET-MAD, 10 runs (299 atoms): 619 to 1,753 s each on 16 vCPUs (AMD EPYC, Intel Xeon).", "r²SCAN relaxation of the stack in the DFT code, 10 runs (395 atoms): 147 to 484 s each on 16 vCPUs (Intel Xeon)."]}